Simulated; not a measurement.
{"formula": "CaY6S8", "space_group": "Fm-3m", "property": "orbital make-up of the electronic states", "method": {"name": "r²SCAN, with Löwdin's projections of the states", "program": "our DFT code", "known_error": "In our tests on 61 crystals, our DFT code and VASP agreed within 0.05 eV on a centre and 1 point on a share nine times in ten, but another choice of orbitals often changes a share by 10 to 60% of itself, and typically moves a centre by 0.1 eV, or by 0.3 for an early metal's d and 0.7 for a metal's p."}, "notes": ["Our DFT code projects the states on free atoms' orbitals, made orthogonal by Löwdin's method, and our own script averages over energy, so counts and shares are approximate.", "A shell's centre is the mean energy of the middle 80% of its filled states, over all its element's atoms, and its marks are the means around their 10% and 90% points. Its count includes its share of the bonds, so a formally empty shell has one too.", "Energies are from the Fermi level, and states are counted down to −17 eV. A shell may have gaps between its marks, so its centre is a mean and needn't be a level. Weight in a distant band can pull a mark far out, and the centre too.", "Densities of states are of both spins, and are converged to about 5%, except beside narrow peaks and in dips. Those at the Fermi level are averaged over about 0.1 eV, so beside a steep edge they take in its tail.", "The rest of the states lies in shells that aren't named, such as most elements' outer s, or in no orbital, as between the atoms. Most metals' empty p shells aren't projected on, so their neighbours' counts and shares take in part of that weight.", "The empty d shell of Ca is projected on for the shares, and not for the counts.", "The d shells of Ca and Y are wide enough to take in part of the neighbours' states, so their weight in the filled states and at the Fermi level can be too high."], "values": {"filled_shells": {"Y 4d": {"electrons_per_atom": 2.1, "centre_eV": null, "lower_mark_eV": null, "upper_mark_eV": -0.5}, "S 3p": {"electrons_per_atom": 4.8, "centre_eV": -4.84, "lower_mark_eV": -6.1, "upper_mark_eV": -3.6}}, "states_at_the_fermi_level_per_eV_per_atom": 0.27, "mean_states_per_eV_per_atom_in_ranges_from_the_fermi_level": {"−1.5 to 0 eV": 0.18, "−0.3 to 0 eV": 0.21, "0 to 0.3 eV": 0.23, "0 to 1.5 eV": 0.46}, "shares_at_the_fermi_level_percent": {"Y 4d": 80, "S 3p": 11, "Ca 3d": 2, "the rest": 7}, "states_at_the_fermi_level_per_eV_per_atom_of_its_element": {"Ca 3d": 0.077, "Y 4d": 0.53, "S 3p": 0.054}}, "structure": {"cell": {"a": 11.048}, "sites": [["Ca", "4a", 0, 0, 0], ["Y", "24d", 0, 0.25, 0.25], ["S", "8c", 0.25, 0.25, 0.25], ["S", "24e", 0.2509, 0, 0]], "relaxed_in": "r²SCAN", "starting_structure": "a calculated one from the Alexandria database"}, "ground_state": {"method": "r²SCAN", "program": "our DFT code", "energy_above_hull_meV_per_atom": 11, "magnetic_order": "none"}, "notes_on_the_results": {"notes": ["Part of Y 4d lies far down, among the s bands, which pull its lower mark down to −12.0 eV, and can pull its centre too, which comes out at −4.53 eV, so neither is given as a value.", "Within 1.5 eV of the Fermi level the density of states, per eV and atom and averaged over about 0.1 eV, is highest (0.89) at the upper end of that range. Within 1.5 eV of the Fermi level it is lowest (0.045) at the lower end of that range."]}, "run_times": {"this_property": ["Our DFT code, r²SCAN single point with density of states, 2 runs (15 atoms, 6×6×6 k-mesh, 11×11×11 k-mesh for the density of states): 12 to 15 s each on 16 vCPUs (AMD EPYC).", "Of these, the runs added for the analysis of the shells (methods run: r²SCAN) used 4.0 vCPU-minutes.", "Of these, the runs added for the analysis of the Fermi level (methods run: r²SCAN) used 3.2 vCPU-minutes.", "A calculation may also rest on runs that weren't added for it."]}}